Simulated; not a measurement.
{"film": "amorphous In–Ga–Zn oxide (In:Ga:Zn = 1:1:2)", "defect": "one H in an oxygen vacancy", "method": "Plane-wave PAW DFT in VASP 6.6.1, with the potentials In_d, Ga_d_GW, Zn, O and H, at 450 eV, in a periodic amorphous cell of about 72 metal atoms, made self-consistent at the one k-point (¼, ¼, ¼). Each run begins with a rough one in PBEsol, which in a charged cell gives a BRMIX warning, as it starts from neutral atoms. Every run is a single point at a structure that r²SCAN relaxed in our DFT code, in a cell that a learned potential had quenched. A defect's structure is a minimum from a search about one site. It needn't be the lowest there, nor its charge the stable one. The cell has one defect for about 100 O, and a uniform background cancels any charge. Its O are matched to the perfect film's by the least movement, which also names any vacant site, and a distance from the defect is from the nearest of that site and its H. r²SCAN and LAK are meta-GGAs, and HSE06 is a screened hybrid. A shift is a core electron's binding energy, as XPS sees it, less its element's mean in the perfect cell. An initial-state shift has no hole, and is that of the depth of r²SCAN's 1s level, for the metals too. A shift with the hole comes from the cost in total energy of taking an electron from one atom's O 1s, In 3d, Ga 2p or Zn 2p shell and out of the cell, while the valence electrons relax, without spin, and the atoms and the other core electrons are held. That cost less the 1s level's depth is set against its mean over eight O, or two atoms of that metal, drawn at random from the perfect cell, and the difference is added to the initial-state shift. A defect's cell is aligned with the perfect one on the levels of the half of the atoms that lie furthest from the defect. The atoms described are any hydroxyl's O, the nearest metal to any H on metal and, where electrons are trapped, the nearby metal or pair of metals whose spheres gain most s electrons in r²SCAN. Beside an H, those must also match the metals that hold the electrons in our DFT code. If that leaves no O or no metal, the most changed one is added, which is that within 4 Å whose 1s level the defect moves most, up or down. In, Ga and Zn count as bonded to O within 2.65, 2.35 and 2.5 Å, and to H within 2.45, 2.2 and 2.25, and H to O within 1.3.", "film's_making": "The film is modelled by 8 cubic, periodic and stoichiometric cells of 162 atoms, with no surface and no hydrogen of their own. A learned potential cooled each from a melt, at 30 K/ps from 1,900 to 700 K, at no pressure. Most compositions were cooled more slowly, but those like this one then tend to crystallise. r²SCAN relaxed the cells to zero pressure, though a cube keeps a shear stress of about 1 GPa, and aged them: it put a vacancy (neutral, and +2) or a proton at each O, or a hydride beside each metal atom, relaxed, undid that and relaxed again, and kept any form that was over 0.04 eV lower with no O–O or metal–metal bond. A wider search can still find lower ones. A sputtered or ALD film isn't made so, and its structure may differ.", "known_errors": "An initial-state shift can have the wrong sign beside a defect: in our first 450 or so defects, r²SCAN's hole added 0.4 to 1.0 eV at a hydroxyl, and took 0.3 to 1.0 eV from a metal with trapped electrons, 0.2 ± 0.1 from a hydride's metal and 0.1 ± 0.2 from an O beside a vacancy. Beside a charged defect that was alone, with no free carriers, the shifts would be roughly 0.2 eV higher for each positive charge and lower for each negative one, which can be 100% of them, and that isn't added. The few drawn atoms leave the zero of the shifts with a hole unsure by about 0.04 eV, or 8% of a shift of 0.5 eV. In five defects' cells, a cutoff of 600 eV or four k-points moved r²SCAN's shifts by at most 0.01 eV, or 2% of their mean size. Between gases, such shifts were within about 5% of those of PySCF with all electrons, though each metal had only two or three gases. No larger cell was tried, and no second code has repeated a film.", "lab_check": "Against hydroxyls' measured O 1s shifts in eight crystalline hydroxides and oxyhydroxides, r²SCAN's were 14% (0.16 eV) off on average, mostly too small, which passes our bar of 25%. LAK's and HSE06's were 12% off. In amorphous InGaZnO₄, ZnGa₂O₄ and ZnAl₂O₄, seven separations of O 1s from a metal's line, less the same in that metal's own oxide, were 92% (0.23 eV) off in r²SCAN, which misses that bar, though the sources themselves scatter by 0.1 to 0.3 eV. The shifts of metal–metal bonds in GaSe and InSe had the right sign and were 33% too small, but are too few for a test. No shift at a vacancy or a hydride was checked.", "series": "XPS shifts: single H atoms in oxygen vacancies in amorphous In–Ga–Zn oxide (In:Ga:Zn = 1:1:2)", "cell": {"name": "cell 1, site 73", "atoms_with_no_defect": "In18 Ga18 Zn36 O90", "side_Å": 12.81, "film's_density_g/cm³": 5.67}, "charge": "−1", "hydrogen_is": "H on metal", "metals_about_the_vacant_site_in_the_perfect_film": "In2Zn2", "atoms_within_4_Å_of_the_defect_or_described_below,_by_their_numbers_in_this_cell,_xyz_in_Å": "the vacant site: -1.01 -1.41 -0.03; H 161: 0.00 0.00 0.00; Zn 56: -1.46 -2.25 1.25; In 16: -1.13 1.30 0.57; In 11: -2.11 -2.24 -1.27; Zn 65: 1.14 -1.43 0.64; O 159: 1.87 0.09 1.53; O 81: -1.70 -0.43 2.08; O 142: 0.33 -3.11 1.37; O 133: -1.39 1.47 -1.68; Zn 59: 2.13 1.68 0.39; O 150: 2.18 -1.67 -0.94; O 158: 0.65 2.98 0.62; O 156: -1.37 -1.56 -3.16; Zn 55: -0.80 0.32 -3.05; O 74: -3.21 -2.93 1.93; O 102: -0.93 -4.21 -1.94; O 82: 2.66 1.55 -1.46; O 103: -3.70 -0.58 -2.14; In 1: 0.09 -4.76 -0.10; Zn 52: -3.53 -1.01 2.41; O 100: -1.10 2.28 2.47; Zn 47: 3.43 -0.24 -1.34; O 83: -3.22 1.99 0.27; O 97: -3.82 -3.51 -1.48; Zn 40: -1.15 0.68 3.59; Zn 36: -4.36 -3.30 0.42; Zn 41: -3.38 1.35 -1.65", "about_this_form": ["Its H is bonded as at charge +1, and metals nearby trap the two further electrons. Except in Ga-rich films with no In, such forms nearly always lie over their site's form at +1 in HSE06, even with the Fermi level at the conduction edge."], "atoms": [{"line": "O 1s of atom 83", "is": "the most changed O within 4 Å", "neighbours_(and_how_many_O_each_metal_has)": "Ga at 1.84 Å (4 O), Zn at 2.03 Å (4 O), In at 2.22 Å (5 O), Zn at 2.25 Å (4 O)", "from_the_defect_Å": 3.79, "in_the_perfect_film": "Ga at 1.81 Å (4 O), Zn at 1.95 Å (5 O), In at 2.16 Å (5 O)", "moved_from_there_Å": 0.65, "initial-state_shift_in_r²SCAN_eV": 0.5, "of_which_the_change_from_the_perfect_film_eV": 0.69, "shift_with_the_hole_eV": {"r²SCAN": 0.36, "LAK": 0.39, "HSE06": 0.4}}, {"line": "In 3d of atom 16", "is": "the nearest metal to an H on metal", "neighbours": "O at 2.14, 2.22, 2.27, 2.37 and 2.45 Å; H at 1.81 Å; nearest metal Zn at 3.09 Å", "from_the_defect_Å": 1.81, "in_the_perfect_film": "O at 2.10, 2.16, 2.17, 2.18 and 2.25 Å; nearest metal Zn at 3.02 Å", "moved_from_there_Å": 0.71, "initial-state_shift_in_r²SCAN_eV": 0.5, "of_which_the_change_from_the_perfect_film_eV": 0.35, "shift_with_the_hole_eV": {"r²SCAN": 0.15, "LAK": 0.19, "HSE06": 0.19}}, {"line": "In 3d of atom 11", "is": "a metal with a share of the trapped electrons", "neighbours": "O at 2.14, 2.14, 2.39 and 2.46 Å; nearest metal Zn at 2.60 Å", "from_the_defect_Å": 1.85, "in_the_perfect_film": "O at 2.04, 2.07, 2.09, 2.24 and 2.25 Å; nearest metal Zn at 2.98 Å", "moved_from_there_Å": 0.28, "s_electrons_gained_in_r²SCAN": 0.21, "initial-state_shift_in_r²SCAN_eV": 0.14, "of_which_the_change_from_the_perfect_film_eV": -0.13, "shift_with_the_hole_eV": {"r²SCAN": -0.41, "LAK": -0.4, "HSE06": -0.42}}], "other_atoms_within_4_Å": {"columns": "the atom (and its neighbours), its distance from the defect in Å, its initial-state shift in r²SCAN, and the change in that from the perfect film, in eV", "rows": ["Zn 56 (3 O, was 4 O) 1.60 0.56 0.31", "Zn 65 (3 O and 1 H, was 4 O) 1.94 0.39 0.38", "O 159 (InZn2) 2.42 -0.34 -0.13", "O 81 (InZn3) 2.43 -0.09 0.08", "O 142 (InZn3) 2.58 0.52 0.08", "O 133 (InZn3) 2.63 0.06 0.04", "Zn 59 (4 O) 2.74 -0.05 -0.10", "O 150 (GaZn2) 2.90 -0.26 0.02", "O 158 (InGaZn2, was GaZn3) 3.12 0.41 0.50", "O 156 (In2Zn2) 3.15 0.25 0.05", "Zn 55 (4 O) 3.17 0.34 0.06", "O 74 (Zn4) 3.31 -0.09 -0.18", "O 102 (In2GaZn) 3.39 0.14 -0.40", "O 82 (GaZn2) 3.41 -0.27 -0.10", "O 103 (In2GaZn) 3.52 0.23 0.04", "In 1 (6 O) 3.52 0.12 0.13", "Zn 52 (4 O) 3.53 -0.14 -0.07", "O 100 (InGaZn2, was InGaZn) 3.54 -0.14 0.16", "Zn 47 (4 O) 3.69 -0.20 -0.09", "O 97 (InGaZn2) 3.79 -0.31 -0.48", "Zn 40 (4 O) 3.83 -0.01 0.23", "Zn 36 (4 O) 3.87 -0.14 -0.04", "Zn 41 (4 O, was 5 O) 3.99 0.17 0.18"]}, "initial-state_shifts_in_r²SCAN_of_the_cell's_89_O": {"mean_change_from_the_perfect_film_of_the_14_within_4_Å_eV": 0.03, "greatest_eV": {"here": 0.81, "at_the_same_sites_in_the_perfect_film": 0.79}, "number_over_+0.8_eV": {"here": 2, "at_the_same_sites_in_the_perfect_film": 0}}, "rough_addition_to_the_shifts_beside_the_defect_if_it_were_alone,_with_no_background_or_free_carriers,_as_a_point_charge_in_the_film's_calculated_static_permittivity_eV": -0.23, "mean_seconds_for_one_hole_on_16_vCPUs,_with_the_last_two_starting_from_r²SCAN's_orbitals": {"the start in PBEsol": 255, "r²SCAN": 415, "LAK": 601, "HSE06": 2779}, "run_times": ["r²SCAN ground state, with core levels and field gradients, in VASP, 2 runs (162 atoms): 581 to 648 s each on 16 vCPUs (AMD EPYC, Intel Xeon).", "single points with a core hole in r²SCAN, then LAK, then HSE06, in VASP, 3 runs (162 atoms): 3,886 to 4,235 s each on 16 vCPUs (AMD EPYC, Intel Xeon).", "LAK ground state, with core levels and field gradients, in VASP (162 atoms): 638 s on 16 vCPUs (Intel Xeon).", "HSE06 ground state, with core levels and field gradients, in VASP (162 atoms): 3,794 s on 16 vCPUs (Intel Xeon)."]}